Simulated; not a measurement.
{"material": "amorphous Sb₁₃Te₃₇S₂₇Se₂₃", "nominal_atomic_percent": {"S": 27.0, "Sb": 13.0, "Se": 23.0, "Te": 37.0}, "how_its_cells_were_made": "A learned potential (a NEP) cooled 6 melts of about 100 atoms (starting temperature 1200 K) at 0.7 K/ps, under 0.3 GPa, and another, PET-MAD, annealed them. VASP, in r²SCAN+rVV10 without spin, then relaxed each glass's atoms and volume at 0 K. The melts were cooled under a load, which was chosen to bring six trial glasses near their measured densities. So fast a quench leaves more disorder than a real glass has, and the composition may really crystallise or unmix.", "cell": "Number 5 of 6. One cell's values scatter about the glass's.", "atoms_in_the_cell": {"S": 27, "Sb": 12, "Se": 23, "Te": 36}, "structure": {"method": "A learned potential's quench, last relaxed in r²SCAN+rVV10 by our DFT code.", "cubic_cell_side_angstrom": 14.512, "positions_angstrom": {"S": [[12.87, 14.4, 7.67], [3.78, 13.23, 3.39], [3.97, 5.35, 0.44], [12.22, 5.82, 3.92], [0.73, 6.4, 6.84], [0.32, 6.18, 1.21], [3.32, 9.24, 6.56], [4.26, 8.92, 12.09], [14.5, 8.42, 4.13], [1.75, 13.17, 11.33], [10.65, 13.87, 5.27], [2.4, 9.02, 0.64], [5.09, 4.11, 9.58], [9.05, 1.48, 2.99], [2.45, 3.51, 5.98], [9.48, 10.8, 4.85], [13.55, 3.55, 6.88], [3.16, 7.04, 9.47], [11.52, 9.82, 14.07], [0.09, 11.8, 0.1], [7.98, 7.41, 3.07], [13.36, 11.31, 11.3], [1.52, 9.99, 9.57], [3.05, 12.26, 1.7], [7.94, 3.62, 11.62], [11.88, 7.41, 8.99], [1.12, 1.51, 9.25]], "Sb": [[8.89, 13.09, 3.68], [0.37, 6.0, 3.7], [12.22, 9.12, 11.79], [1.02, 10.86, 12.43], [2.87, 10.06, 2.82], [12.26, 12.19, 14.05], [1.2, 4.21, 8.04], [3.97, 9.38, 9.51], [4.67, 6.04, 11.18], [3.16, 6.72, 6.37], [1.31, 12.41, 9.03], [14.49, 8.62, 0.86]], "Se": [[7.01, 7.22, 10.65], [11.12, 2.81, 12.0], [10.07, 4.66, 6.85], [11.64, 12.57, 2.1], [6.45, 9.02, 12.19], [10.41, 6.48, 12.56], [0.05, 8.05, 12.77], [11.17, 13.96, 10.95], [9.7, 6.87, 6.12], [6.3, 0.28, 1.29], [6.81, 13.27, 5.34], [12.07, 1.39, 0.29], [5.45, 9.29, 5.88], [2.03, 4.22, 11.81], [3.12, 6.91, 3.69], [6.5, 8.19, 7.71], [3.73, 12.63, 7.97], [5.9, 6.38, 0.04], [7.68, 13.43, 9.13], [0.15, 2.82, 2.76], [5.42, 9.69, 2.72], [9.7, 10.41, 10.55], [2.85, 1.35, 0.13]], "Te": [[7.4, 12.55, 12.47], [10.3, 12.42, 9.14], [0.39, 0.3, 5.42], [9.26, 1.43, 10.87], [5.21, 2.53, 0.71], [11.09, 5.43, 10.26], [12.05, 2.01, 7.96], [13.3, 0.56, 2.4], [6.37, 5.6, 6.31], [7.82, 4.68, 0.23], [12.97, 11.09, 6.18], [7.5, 0.49, 7.04], [4.24, 4.54, 2.77], [12.32, 7.67, 5.39], [5.88, 11.09, 0.58], [1.17, 3.21, 0.39], [0.82, 12.05, 5.3], [5.78, 2.64, 11.41], [4.16, 1.87, 6.61], [10.98, 1.51, 4.27], [7.87, 4.48, 8.3], [9.55, 8.28, 1.4], [8.53, 5.08, 2.96], [10.98, 3.64, 1.19], [2.1, 1.68, 11.45], [9.75, 8.46, 8.35], [8.54, 10.86, 1.14], [13.39, 2.07, 10.75], [12.21, 5.78, 14.34], [6.09, 2.95, 5.02], [2.27, 0.66, 3.32], [7.84, 0.51, 13.65], [4.84, 14.27, 9.62], [4.68, 12.78, 11.96], [14.03, 4.84, 11.02], [11.55, 10.15, 3.83]]}}, "density": {"method": "The volume that VASP's r²SCAN+rVV10 gave after the learned potential's quench.", "known_error": "It was about 4% under the measured density in 32 chalcogenide glasses and films.", "g_per_cm3": 4.75}, "thermal_conductivity": {"method": "Calculated by the harmonic theory of Allen and Feldman, in r²SCAN+rVV10 without spin, by our plane-wave PAW DFT code. That relaxed the cell's atoms again at its volume, to 0.003 eV/Å, and found its force constants by perturbation theory, at 300 eV and Γ. They were interpolated to 4×4×4 wavevectors. The long-ranged forces of the Born charges are left out in this cell, where the filled and empty levels at that k-point, which may be a defect's, lie within 0.5 eV, and the levels there are smeared by 0.05 eV. A mode's diffusivity sums its couplings to the others by the heat flux, and we gave that sum's delta function a Gaussian's standard deviation of 0.36 meV, which is four spacings of the lower half of the modes. The modes have Bose–Einstein statistics, and the structure is frozen at every temperature. Anharmonicity, the long free paths of sound waves, any electrons' heat and a film's interfaces are left out.", "known_error": "It usually reads low, and it failed its check on changes. For about 35 chalcogenide glasses and films at room temperature, it gave a median of about 0.75 of the measured value, and 0.6 to 1.15 for eight in ten. Most bulk selenides read about 0.7, as did Ge₂Sb₂Te₅, the best-measured film, while one laboratory's films and two Te-rich glasses mostly read high. It followed the changes among bulk Ge–Ga–Se glasses, but among like tellurides it did worse than assuming none. Other temperatures are unchecked, and many such glasses soften or crystallise below 600 K.", "at_300_k_w_per_m_k": 0.153, "along_x_y_and_z_at_300_k_w_per_m_k": [0.149, 0.156, 0.152], "by_temperature_w_per_m_k": {"100 K": 0.141, "150 K": 0.148, "200 K": 0.151, "250 K": 0.152, "300 K": 0.153, "400 K": 0.153, "500 K": 0.154, "600 K": 0.154}}, "run_times": ["r²SCAN+rVV10 relaxation, perturbation theory and Allen–Feldman sums in our DFT code (98 atoms): 883 s on 16 vCPUs (AMD EPYC)."]}